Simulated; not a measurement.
{"conductor": "Cu2Al3 (D513)", "space_group": "P-3m1 (164)", "shape": "a free-standing (0001) film with both faces ending in Al that, as cut, lies 0.95 Å above the next layer, of Cu", "atoms_in_the_bare_cut's_repeat": "Al6Cu4", "nominal_thickness_nm_at_r²SCAN's_lattice": 1.0, "series": ["The (0001) films of Cu2Al3 (D513) with both faces ending in Al that, as cut, lies 0.95 Å above the next layer, of Cu", "Conductors' bare films of about 1.15 nm in thickness"], "about": "The ballistic conductance counts the channels that are open along the current, with the atoms at rest. It's the most that this perfect periodic structure could pass, with ideal contacts, and isn't a resistivity: a real line conducts far less once it's longer than a mean free path, and roughness can scatter its surface's states most.", "method": "Plane-wave PAW DFT in VASP, in r²SCAN, PBEsol and RPBE, at 450 eV, with the datasets Al and Cu, about 15 Å of vacuum and no dipole correction. The structure is r²SCAN's, and in PBEsol and RPBE it's scaled evenly to that method's own bulk volume, without being relaxed again. The self-consistent run, which gives the work function, has a Gaussian smearing of 0.06 eV, and k-points that span 60 Å or more. In its fixed potential we took the bands and their slopes at 580 k-points in r²SCAN, on a mesh that is 3 times as fine near the Fermi level. Our own script then continued each level linearly across its cell of that mesh, found the chemical potential at 300 K, and averaged the number of open channels over the electrons' energies. The bulk's values are calculated likewise, along the same direction. The nominal thickness is that of a layer that holds the conductor's atoms at the bulk's mean volume for an atom. The excess energy is at 0 K, over as much of the bulk crystal as its atoms make. 1 fΩ m² is 10⁻¹⁵ Ω m², and one quantum is 77.5 µS.", "structure_found_by": "It's a flat cut through the crystal. It keeps r²SCAN's bulk lattice along its plane, in the shortest repeat. PBEsol relaxed all its atoms, both as cut and from a shaken start with no symmetry. The shaken one ended no lower, to within 5 meV, so r²SCAN then relaxed the other. Longer repeats and other packings weren't searched, so it needn't be the lowest form, and a real film might reconstruct or break up. r²SCAN's relaxation has 0.1 eV of smearing, and k-points that span 40 Å or more. With those it also tried a start with parallel moments and one with mixed signs. No moment of 0.1 μB stayed that lowers the cell by 3 meV, so the final runs start with no spin.", "tests": "Our sums gave free electrons' exact conductance within 1% in one, two and three dimensions, but they can miscount at a node or a small gap, usually upwards, unless the mesh there is very fine. Several metals' bulk conductances are within about 1% of those that a second code, our DFT code, gave by another method, and CoSi's and CuAl2's within 3%. A finer mesh moved most tested bulks' by at most about 1%. In seven films, of Cu, Ru, Mo, NiAl, MoP, CoSi and NbAs, a cutoff of 600 eV, 5 Å more vacuum, denser k-points or a finer mesh for the bands moved r²SCAN's conductance by at most 1.1%, its excess energy by 0.4% and its work function by 0.03 eV (0.7%). ", "lab_check": "The conductance hasn't been checked against measurements. The work functions missed our check, on 24 clean faces of ten elements, in films of 1.5 nm or more, against Derry, Kern and Worth's recommended values (as arXiv:1902.07811 quotes them). On average r²SCAN's were 0.28 eV (5.9%) off, PBEsol's 0.20 eV (4.2%) and RPBE's 0.41 eV (8.7%), mostly too low, where our mark was 5%. Their changes between faces were 38 to 43% off, against a mark of 35%, though about 89% had the right sign.", "results": {"r²SCAN": {"ballistic_conductance_along": {"[11-20]": {"in_quanta_of_2e2_over_h_per_nm_of_width": 9.99, "per_area_of_the_cross_section_per_fOhm_m2": 0.776, "the_bulk's_per_fOhm_m2": 0.547, "over_the_bulk's": 1.42, "quanta_with_the_chemical_potential_shifted_by_eV": {"-0.2": 8.79, "-0.1": 9.27, "+0.1": 9.34, "+0.2": 8.23}, "conductivity_over_the_bulk's_if_all_states_had_one_lifetime": 1.16}, "[1-100]": {"in_quanta_of_2e2_over_h_per_nm_of_width": 9.9, "per_area_of_the_cross_section_per_fOhm_m2": 0.769, "the_bulk's_per_fOhm_m2": 0.558, "over_the_bulk's": 1.38, "quanta_with_the_chemical_potential_shifted_by_eV": {"-0.2": 8.79, "-0.1": 9.27, "+0.1": 9.27, "+0.2": 8.24}, "conductivity_over_the_bulk's_if_all_states_had_one_lifetime": 1.16}}, "density_of_states_at_the_chemical_potential_per_eV_and_atom_of_the_conductor": 0.447, "the_bulk's_density_of_states": 0.19, "work_function_eV": 4.23, "excess_energy_eV_per_atom": 0.252, "excess_energy_per_nominal_surface_J_m2": 1.39}, "PBEsol": {"lengths_scaled_by": 1.0001, "ballistic_conductance_along": {"[11-20]": {"in_quanta_of_2e2_over_h_per_nm_of_width": 10.5, "per_area_of_the_cross_section_per_fOhm_m2": 0.814, "the_bulk's_per_fOhm_m2": 0.58, "over_the_bulk's": 1.4, "quanta_with_the_chemical_potential_shifted_by_eV": {"-0.2": 8.99, "-0.1": 9.4, "+0.1": 9.58, "+0.2": 8.38}, "conductivity_over_the_bulk's_if_all_states_had_one_lifetime": 1.18}, "[1-100]": {"in_quanta_of_2e2_over_h_per_nm_of_width": 10.4, "per_area_of_the_cross_section_per_fOhm_m2": 0.811, "the_bulk's_per_fOhm_m2": 0.591, "over_the_bulk's": 1.37, "quanta_with_the_chemical_potential_shifted_by_eV": {"-0.2": 9.04, "-0.1": 9.45, "+0.1": 9.52, "+0.2": 8.38}, "conductivity_over_the_bulk's_if_all_states_had_one_lifetime": 1.18}}, "density_of_states_at_the_chemical_potential_per_eV_and_atom_of_the_conductor": 0.487, "the_bulk's_density_of_states": 0.234, "work_function_eV": 4.21, "excess_energy_eV_per_atom": 0.248, "excess_energy_per_nominal_surface_J_m2": 1.37}, "RPBE": {"lengths_scaled_by": 1.0197, "ballistic_conductance_along": {"[11-20]": {"in_quanta_of_2e2_over_h_per_nm_of_width": 10.6, "per_area_of_the_cross_section_per_fOhm_m2": 0.811, "the_bulk's_per_fOhm_m2": 0.608, "over_the_bulk's": 1.33, "quanta_with_the_chemical_potential_shifted_by_eV": {"-0.2": 9.08, "-0.1": 9.25, "+0.1": 9.53, "+0.2": 8.25}, "conductivity_over_the_bulk's_if_all_states_had_one_lifetime": 1.15}, "[1-100]": {"in_quanta_of_2e2_over_h_per_nm_of_width": 10.7, "per_area_of_the_cross_section_per_fOhm_m2": 0.816, "the_bulk's_per_fOhm_m2": 0.618, "over_the_bulk's": 1.32, "quanta_with_the_chemical_potential_shifted_by_eV": {"-0.2": 9.19, "-0.1": 9.35, "+0.1": 9.54, "+0.2": 8.25}, "conductivity_over_the_bulk's_if_all_states_had_one_lifetime": 1.15}}, "density_of_states_at_the_chemical_potential_per_eV_and_atom_of_the_conductor": 0.526, "the_bulk's_density_of_states": 0.274, "work_function_eV": 4.16, "excess_energy_eV_per_atom": 0.203, "excess_energy_per_nominal_surface_J_m2": 1.08}}, "agreement_on_the_conductance_per_area": {"[11-20]": {"range_across_methods_as_percent_of_their_mean": 5, "it_is": "above the bulk's in every method"}, "[1-100]": {"range_across_methods_as_percent_of_their_mean": 6, "it_is": "above the bulk's in every method"}}, "inside_the_film": {"about": "In r²SCAN. The shares of the conductance along [11-20] weigh each state by its projections on the atoms' spheres, which favour d orbitals.", "layers": 10, "spacings_of_the_top_layers_in_the_bulk_and_here_A": [[0.95, 0.871], [0.798, 0.735], [0.798, 0.942]], "percent_of_the_conductance_by_layer_from_the_top": [["Al", 9.6], ["Cu", 15.6], ["Al", 5.0], ["Cu", 14.6], ["Al", 5.2], ["Al", 5.2], ["Cu", 14.6], ["Al", 5.0], ["Cu", 15.6], ["Al", 9.6]]}, "structure_in_r²SCAN": {"repeat_A": [[4.0963, 0.0, 0.0], [2.0481, 3.5475, 0.0]], "currents'_directions": {"[11-20]": [1.0, 0.0, 0.0], "[1-100]": [0.0, -1.0, 0.0]}, "atoms_A": [["Al", 4.096, 2.365, 7.52], ["Cu", 2.048, 1.182, 8.391], ["Al", 6.144, 3.547, 9.126], ["Cu", 4.096, 2.365, 10.067], ["Al", 2.048, 1.182, 10.973], ["Al", 4.096, 2.365, 12.527], ["Cu", 2.048, 1.182, 13.433], ["Al", 6.144, 3.547, 14.374], ["Cu", 4.096, 2.365, 15.109], ["Al", 2.048, 1.182, 15.98]]}, "run_times": ["r²SCAN relaxation of a bulk crystal, in VASP, 2 runs (5 atoms): 97 to 263 s each on 16 vCPUs (AMD EPYC).", "r²SCAN bands of a bulk crystal, in VASP (5 atoms): 396 s on 32 vCPUs (AMD EPYC).", "PBEsol relaxation of a bulk crystal, in VASP, 2 runs (5 atoms): 46 to 96 s each on 16 vCPUs (AMD EPYC).", "PBEsol bands of a bulk crystal, in VASP (5 atoms): 164 s on 32 vCPUs (AMD EPYC).", "RPBE relaxation of a bulk crystal, in VASP, 2 runs (5 atoms): 24 to 106 s each on 16 vCPUs (Intel Xeon).", "RPBE bands of a bulk crystal, in VASP (5 atoms): 156 s on 32 vCPUs (AMD EPYC).", "PBEsol relaxation of a film, in VASP, 2 runs (10 atoms): 86 to 199 s each on 16 vCPUs (Intel Xeon).", "r²SCAN relaxation of a film, in VASP (10 atoms): 225 s on 16 vCPUs (AMD EPYC).", "r²SCAN single point of a film, in VASP, 2 runs (10 atoms): 346 to 353 s each on 16 vCPUs (AMD EPYC, Intel Xeon).", "r²SCAN bands of a film, in VASP (10 atoms): 2,184 s on 16 vCPUs (AMD EPYC).", "r²SCAN single point of a bulk crystal, in VASP (5 atoms): 118 s on 16 vCPUs (Intel Xeon).", "PBEsol bands of a film, in VASP (10 atoms): 1,391 s on 16 vCPUs (AMD EPYC).", "PBEsol single point of a bulk crystal, in VASP (5 atoms): 45 s on 16 vCPUs (AMD EPYC).", "RPBE bands of a film, in VASP (10 atoms): 1,057 s on 16 vCPUs (AMD EPYC).", "RPBE single point of a bulk crystal, in VASP (5 atoms): 42 s on 16 vCPUs (AMD EPYC)."]}